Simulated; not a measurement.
{"formula": "Er2CoGe2", "space_group": "C2/m", "property": "orbital make-up of the electronic states", "method": {"name": "r²SCAN, with Löwdin's projections of the states", "program": "our DFT code", "known_error": "In our tests on 61 crystals, our DFT code and VASP agreed within 0.05 eV on a centre and 1 point on a share nine times in ten, but another choice of orbitals often changes a share by 10 to 60% of itself, and typically moves a centre by 0.1 eV, or by 0.3 for an early metal's d and 0.7 for a metal's p."}, "notes": ["Our DFT code projects the states on free atoms' orbitals, made orthogonal by Löwdin's method, and our own script averages over energy, so counts and shares are approximate.", "A shell's centre is the mean energy of the middle 80% of its filled states, over all its element's atoms, and its marks are the means around their 10% and 90% points. Its count includes its share of the bonds, so a formally empty shell has one too.", "Energies are from the Fermi level, and states are counted down to −12 eV, or −17 for Er 5d, Ge 4s and Ge 4p. A shell may have gaps between its marks, so its centre is a mean and needn't be a level. Weight in a distant band can pull a mark far out, and the centre too.", "Densities of states are of both spins, and are converged to about 5%, except beside narrow peaks and in dips. Those at the Fermi level are averaged over about 0.1 eV, so beside a steep edge they take in its tail.", "The rest of the states lies in shells that aren't named, such as most elements' outer s, or in no orbital, as between the atoms. Most metals' empty p shells aren't projected on, so their neighbours' counts and shares take in part of that weight.", "The d shell of Er is wide enough to take in part of the neighbours' states, so its weight in the filled states and at the Fermi level can be too high.", "The remaining notes are on the crystal's structure and ground state.", "Er is calculated as trivalent, with its 4f electrons held in the core, so their moment and levels are left out. Its PAW file is pslibrary's, regenerated with an added f projector that was set by agreement with VASP.", "r²SCAN puts the magnetic metals Cr, Fe and Co too low in energy beside many of their compounds, so one that has been made can seem unstable, most of all where that element is among its competing phases."], "caution": "The crystal's structure or ground state is in some doubt; see the notes after the results.", "structure": {"cell": {"a": 10.3, "b": 4.139, "c": 10.07, "beta": 117.36}, "sites": [["Er", "4i", 0.0081, 0, 0.3334], ["Er", "4i", 0.1896, 0, 0.1158], ["Co", "4i", 0.2745, 0, 0.6589], ["Ge", "4i", 0.3434, 0, 0.4391], ["Ge", "4i", 0.4849, 0, 0.1206]], "relaxed_in": "r²SCAN", "starting_structure": "a calculated one from the Materials Project"}, "values": {"filled_shells": {"Er 5d": {"electrons_per_atom": 2.2, "centre_eV": -2.54, "lower_mark_eV": -7.7, "upper_mark_eV": -0.4}, "Co 3d": {"electrons_per_atom": 7.9, "centre_eV": -1.62, "lower_mark_eV": -3.1, "upper_mark_eV": -0.5}, "Ge 4s": {"electrons_per_atom": 1.3, "centre_eV": -8.96, "lower_mark_eV": -10.4, "upper_mark_eV": -5.5}, "Ge 4p": {"electrons_per_atom": 3.0, "centre_eV": -2.92, "lower_mark_eV": -5.4, "upper_mark_eV": -1.0}}, "states_at_the_fermi_level_per_eV_per_atom": 0.5, "mean_states_per_eV_per_atom_in_ranges_from_the_fermi_level": {"−1.5 to 0 eV": 0.91, "−0.3 to 0 eV": 0.59, "0 to 0.3 eV": 0.43, "0 to 1.5 eV": 0.51}, "shares_at_the_fermi_level_percent": {"Co 3d": 38, "Er 5d": 37, "Ge 4p": 18, "Ge 4s": 1, "the rest": 6}, "states_at_the_fermi_level_per_eV_per_atom_of_its_element": {"Er 5d": 0.46, "Co 3d": 0.95, "Ge 4s": 0.014, "Ge 4p": 0.22}}, "ground_state": {"method": "r²SCAN", "program": "our DFT code", "energy_above_hull_meV_per_atom": 15, "magnetic_order_without_4f_moments": "antiferromagnetic"}, "notes_on_the_results": {"notes": ["Within 1.5 eV of the Fermi level the density of states, per eV and atom and averaged over about 0.1 eV, is highest (1.41) at −1.10 eV. Within 1.5 eV of the Fermi level it is lowest (0.25) at +1.10 eV.", "The remaining notes are on the crystal's structure and ground state.", "DFT often gives a metal weak moments, outside its 4f shells, that the real one lacks, so this one's may not be real."]}, "run_times": {"this_property": ["Our DFT code, r²SCAN single point with density of states, 2 runs (20 atoms, 140 k-points, 936-point k-mesh for the density of states, spin-polarised): 7.6 to 11 min each on 16 vCPUs (AMD EPYC)."]}}